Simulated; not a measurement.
{"formula": "RbNaZn2P2", "space_group": "P-3m1", "property": "point defect", "of": {"defect": "Zn on Na's site"}, "method": {"name": "HSE06 supercell at one k-point, with the atoms held where r²SCAN left them after a search in PBEsol, and corrected for its size", "program": "VASP 6.6.1, with our DFT code for the band gap and the permittivities, and pydefect 0.10.1 for the correction"}, "notes": ["Charges from +1 to −1 were calculated, in a supercell of 54 atoms whose images lie 11.9 Å apart. There, at one mean-value k-point, away from Γ, VASP relaxed 13 defect structures with PBEsol, and then, with r²SCAN, the best at each charge that the defect held. A relaxation stops, often at its first step in the second functional, once it is predicted to gain under 4 meV more in the first or 8 meV in the second, and that gain is counted. One that runs out of steps may have up to 50 meV left. The size correction (after Kumagai and Oba) uses a static permittivity of 8.8 to 13.1 by axis.", "Only the nearest neighbours are listed, so longer bonds may be left out.", "The remaining notes are on the crystal's structure and ground state.", "The gap in r²SCAN is typically 20 to 30% too narrow, by our tests."], "caution": "Some of these results are doubtful; see the notes after them.", "structure": {"cell": {"a": 4.046, "c": 9.678}, "sites": [["Rb", "1a", 0, 0, 0], ["Na", "1b", 0, 0, 0.5], ["Zn", "2d", "1/3", "2/3", 0.2854], ["P", "2d", "1/3", "2/3", 0.7206]], "relaxed_in": "r²SCAN", "starting_structure": "a calculated one from the Open Quantum Materials Database"}, "values": {"host_band_gap_eV": 1.61, "stable_charges": [1, -1], "further_charges_may_be_stable": true, "transition_levels": [{"charges": "+1/-1", "above_valence_band_eV": 1.09, "below_conduction_band_eV": 0.53}]}, "ground_state": {"method": "r²SCAN", "program": "our DFT code", "energy_above_hull_meV_per_atom": 0, "magnetic_order": "none"}, "notes_on_the_results": {"notes": ["VASP then ran HSE06 on four of the defect's structures and on the perfect cell, with the atoms held. Those are the states that were stable in r²SCAN or might become so, and the hybrid hasn't tested any other charge. The valence-band top is the perfect cell's highest level, moved by r²SCAN's step from its k-point to the true top, and the gap of 1.6 eV is HSE06's by our DFT code.", "As the Fermi level rises through the gap, the defect's charge goes from +1 to −1. (+1/−1) lies 1.09 eV above the valence-band top and 0.53 eV below the conduction-band bottom. It takes more than one electron at once, but there the charge 0 lies 0.02 eV higher, so near that a negative U isn't shown.", "Counting from the valence-band top, the study from r²SCAN's energies, in the same gap, has (+1/0) at 0.91 eV; (0/−1) unsettled at 1.22 eV. That study's energy at a charge of 0 isn't plain r²SCAN's, whose self-interaction tends to spread a carrier. The trapped electron's energy is taken from its orbital, as calculated in the same structure without that carrier. Not all of that study's levels are settled.", "At a charge of +1, it has 4 P at 2.38 to 3.36 Å, 4 Zn at 2.63 to 3.29 Å and 3 Na at 3.12 to 3.76 Å, where Na had 6 Zn at 3.13 Å, 6 P at 3.16 Å and 6 Na at 4.05 Å (of which 3 Na are now 4.70 to 5.17 Å away, 2 Zn are now 3.83 to 3.88 Å away and 2 P are now 4.01 to 4.06 Å away), and lies 1.1 Å off the site. At a charge of −1, it has 6 Zn at 2.91 to 3.14 Å, 6 P at 3.20 to 3.32 Å and 6 Na at 3.88 to 4.11 Å, where Na had 6 Zn at 3.13 Å, 6 P at 3.16 Å and 6 Na at 4.05 Å.", "With self-interaction taken out, the study in r²SCAN traps an electron 0.70 eV from the conduction-band bottom, at a charge of 0. Methods can differ by half an eV or more on such a carrier, even on one structure."], "on_the_method": {"known_error": "This sort of defect wasn't checked systematically, but donors' levels deeper than 0.1 eV were 0.3 eV from measured ones on average, and anion vacancies' 0.5 eV."}}, "run_times": {"this_property": ["Our DFT code, r²SCAN single point (6 atoms, 72 k-points): 6 s on 4 vCPUs (Intel Xeon).", "Our DFT code, HSE06 single point with band energies (6 atoms, 144 k-points, bands at 4 k-points): 75 s on 16 vCPUs (Intel Xeon).", "Our DFT code, r²SCAN single point with band energies (6 atoms, 144 k-points, bands at 4 k-points): 6 s on 4 vCPUs (Intel Xeon).", "Our DFT code, r²SCAN DFPT Γ-point phonons, permittivity and Born charges with their ground state (6 atoms, 243 k-points, 576-point k-mesh for the density and further k-points of its own for the field's response): 56 s on 16 vCPUs (Intel Xeon).", "pydefect, finite-size charge corrections, 16 runs: 1 to 4 s each on 4 vCPUs (AMD EPYC), summing to 33 s.", "Its runs, timed or not, include those on the perfect crystal, and the semilocal search for the defect's structures."]}}